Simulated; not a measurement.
{"film": "amorphous Ga–Zn oxide (Ga:Zn = 1:5)", "defect": "one added H", "series": "Added H atoms in amorphous Ga–Zn oxide (Ga:Zn = 1:5), from site to site", "method": "Plane-wave PAW DFT in our DFT code, at the one k-point (¼, ¼, ¼) and at the film's own fixed lattice. r²SCAN found the structures, with the middle of a smooth cutoff at 330 eV in the searches and then at 540 eV. HSE06, DD-PBE0 and HISS are single points at those structures, at 510 eV. DD-PBE0 has 1/ε∞ = 0.288 of exact exchange, by the film's calculated ε∞, and HISS is a double range-separated hybrid. An even number of electrons was relaxed without spin, and then tested for a lower magnetic state in r²SCAN, but in the hybrids only at saddles with a narrow gap. \"HSE06, relaxed\" is no single point, but has each structure converged again in HSE06. At each charge DFT relaxed starting structures about the site, and for a full shell that stayed there a learned potential proposed more. The lowest form at the site was taken, which needn't be the lowest in the cell. Where hops were searched, it then settled, step by step, into any lower minimum that it reaches with its electrons kept, either over less than 0.2 eV or, if that minimum is no hop away, by a way no higher than its lowest hop. Values are for the settled form unless they say otherwise. H was searched throughout one sphere, of radius 3.5 Å about an O, so its forms lie at different places. At +1 it's a hydroxyl. At −1 it was searched as H⁻ on metal, and separately as a hydroxyl beside two electrons that metals trap within 4.2 Å of the H, and a level takes the lower of those in each method unless it says otherwise. That second search mostly began by drawing two metals together as the O between them made way. It had no learned potential, hops or settling, so how fast its form arises is unknown, and charge 0 wasn't started from it. A formation energy has the Fermi level at the conduction edge, counts O from ½O₂ and H from ½H₂ at rest, and has Kumagai and Oba's correction for a charge's images. A level (q/q′) is the Fermi level at which those charges tie. Levels are counted from the same method's conduction edge in the perfect cell, with its atoms at rest, so a negative one is in the gap and a positive one in the band. That edge is at Γ, from a 2×2×2 mesh. Electrons that spread over more than a quarter of the atoms are the band's, and give no value. Atoms' shares and charges, lengths and harmonic wavenumbers are r²SCAN's. A free energy adds the ideal gas and three modes for each atom that comes or goes, and no other change in the film's vibrations or edges. To see whether the glass itself had relaxed, each full shell's form was undone, with any missing O put back in the best of up to 25 holes. A form one hop away wasn't, and may include such a gain. It's the end of one of the lowest few hops, and others may end lower. In, Ga and Zn count as bonded to O within 2.65, 2.35 and 2.5 Å, and to H within 2.45, 2.2 and 2.25. A bond to O is broken or made if it passes that by 0.15 Å on both sides. Coordinates are in Å from the O, the vacant site, the H or the middle of two H.", "film's_making": "The film is modelled by 7 cubic, periodic and stoichiometric cells of 150 atoms, with no surface and no hydrogen of their own. A learned potential cooled each from a melt, at 30 K/ps from 1,900 to 700 K, at no pressure. Most compositions were cooled more slowly, but those like this one then tend to crystallise. 1 more of this film's cells was dropped for beginning to crystallise. r²SCAN relaxed the cells to zero pressure, though a cube keeps a shear stress of about 1 GPa, and aged them: it put a vacancy (neutral, and +2) or a proton at each O, or a hydride beside each metal atom, relaxed, undid that and relaxed again, and kept any form that was over 0.04 eV lower with no O–O or metal–metal bond. A wider search can still find lower ones. A sputtered or ALD film isn't made so, and its structure may differ.", "known_errors": "At 34 sites r²SCAN's search was repeated with twice the effort and another seed. Of their 60 forms, 49 kept their energy within 0.05 eV. Seven came out lower, by up to 0.4 eV (about 30% of r²SCAN's gap), and four higher, by up to 0.75. Forms in five compositions were relaxed again in cells eight times as large, in r²SCAN at the lower cutoff and with no new search. Some bare vacancies then gave their electrons to the band, and fell by 0.4 to 1.5 eV (30% of r²SCAN's gap or more), so the small cell can hold forms that a film wouldn't. They were all three neutral ones whose filled level lay within 0.3 eV of the conduction edge, three of 13 from there to 0.7, and seven of nine at +1 within 0.6, but none of 13 deeper forms. With electrons kept at the defect, 39 levels moved by 0.05 eV (root mean square; 4% of that gap), and 81 formation energies by 0.06, but 20 others, in which more than five atoms move over 0.5 Å, by 0.18 (15%). At the same structures, 16 r²SCAN levels differed in VASP by 0.04 eV, and 40 formation energies by 0.07 (root mean squares; 3 and 5% of the gap). From each method's conduction edge, 29 levels lay on average 0.57 eV higher in r²SCAN than in the RPA with G₀W₀'s edge, and 0.40 higher in HSE06 (19 and 14% of G₀W₀'s gap). DD-PBE0's and HISS's differed from the RPA's by 2 and 5% of it (root mean squares), though their gaps are 17% wider. Those tests were made before the hydroxyl was searched at −1. With about twice the starts its energy stayed within 0.05 eV at 17 of 24 sites, fell at six, by up to 0.3 eV (about 25% of r²SCAN's gap), and rose at one, by 0.4. A site then also starts from the whole cell's other minima, which lowered about one in eight, by a median of 0.3 eV and up to 1.2. Others may be missed by as much. In cells eight times as large, 20 forms with two electrons trapped beside one H were relaxed again too. Five of the nine whose filled level lay over r²SCAN's conduction edge or within 0.3 eV of it gave them to the band, but none of 11 deeper ones. With their electrons kept, their levels moved by 0.05 eV (root mean square; 3% of r²SCAN's gap). With the hydroxyl, 13 r²SCAN levels differed in VASP by 0.02 eV (2% of the gap), and 11 lay on average 0.57 eV over the RPA's, HSE06's 0.36 over, DD-PBE0's 0.04 under and HISS's 0.06 over (19, 12, 1 and 2% of G₀W₀'s gap). The correction for images puts its whole charge at the H, which by a model of two point charges lowers its level by about 0.02 eV.", "lab_check": "We found no measured thermodynamic level or formation energy of this defect in an amorphous film, so those and their trends with composition are unchecked. r²SCAN and HSE06 make H a shallow donor in crystalline ZnO, In₂O₃ and β-Ga₂O₃, as H or muonium is observed to be, while DD-PBE0 and HISS put its (+1/−1) level 0.3 eV under β-Ga₂O₃'s conduction edge. In dense amorphous InGaZnO₄ each method makes the lowest H⁺ stabler than the lowest H⁻ up to the conduction edge, in all eight cells, and in HSE06 no neutral atom was stable at any of 58 sites, as measured carriers and muons imply. A hydroxyl beside two trapped electrons, which was searched after that check, is stabler than the cell's lowest H⁺ at the edge in one of them in DD-PBE0 and HISS, and in none in r²SCAN or HSE06. With no bar set, H⁻'s filled level there (at the 50 or so sites where it stood out from the valence band) was on average 27% shallower in HSE06 than a measured state that grows with H but may be OH's, and 3 to 6% deeper in HISS and DD-PBE0. Five of hydrogen's harmonic wavenumbers in crystalline ZnO and In₂O₃ were 5.3% from measured ones in r²SCAN (root mean square, with the stretches' anharmonicity taken out), which just misses our bar of 5%. HSE06's gap of amorphous InGaZnO₄ is 21% under measured ones, and DD-PBE0's and HISS's are 8 to 9% over.", "cell": {"atoms": "Ga12 Zn60 O78", "side_Å": 12.41, "film's_density_g/cm³": 5.27}, "site": "cell 3, site 119, an O that was chosen at random, apart from its cell's others", "cell's_gap_eV": {"r²SCAN": 1.32, "HSE06": 2.51, "DD-PBE0": 3.58, "HISS": 3.39, "HSE06, relaxed": 2.53}, "calculated_static_permittivity_in_the_correction": 11.1, "charges": [{"charge": "+1", "starting_structures": "51, of which 6 went to another place or bonding", "hydrogen_is": "a hydroxyl", "hydrogen": [{"nearest_O_Å": 0.968, "next_O_Å": 2.56, "between_those_O_Å": 3.38, "nearest_O's_metals": "Zn at 2.01 Å (4 O), Zn at 2.06 Å (4 O), Zn at 2.10 Å (4 O)", "Bader_charge_e": 0.6}], "from_the_chosen_site_Å": 2.66, "film's_change": {"furthest_move": "Zn by 1.67 Å", "move_over_0.5_Å": "4 Zn and 1 O", "bonds_broken": "1 Ga–O and 5 Zn–O", "bonds_made": "4 Zn–O"}, "atoms_within_3.5_Å_xyz": "H 0.00 0.00 0.00; O 0.80 -0.42 -0.35; O -0.94 2.26 0.75; Zn 0.62 -2.29 -1.06; Zn 1.91 0.85 -1.61; Zn 2.38 -0.78 0.92; O -1.26 -2.44 -0.38; Zn -1.01 2.64 -1.17; O 0.71 2.29 -2.05; O 3.23 0.58 -0.21; Ga -2.62 -1.69 -1.35", "H's_wavenumbers_cm⁻¹": [3705, 794, 721], "formation_energy_eV": {"r²SCAN": -0.72, "HSE06": -0.46, "DD-PBE0": -0.01, "HISS": -0.11, "HSE06, relaxed": -0.45}, "of_which_the_images'_correction_in_r²SCAN_eV": 0.1, "to_add_for_a_free_energy_eV": {"for its H, against 0.05 bar of H₂": {"100 °C": 0.44}}}, {"charge": "0", "searched_without": "any start from the hydroxyl beside trapped electrons, which with one electron may be a form too, and the lowest", "starting_structures": "2, of which 1 trapped their charge elsewhere in the film and 1 gave electrons to the conduction band", "no_form": "r²SCAN found none here, and the hybrids weren't tried."}, {"charge": "−1", "searched_as": "H⁻ on metal", "starting_structures": "45, of which 8 went to another place or bonding", "hydrogen_is": "H on metal", "hydrogen": [{"nearest_O_Å": 2.605, "its_metals": "Zn at 1.61 Å (3 O), Zn at 1.76 Å (4 O)", "Bader_charge_e": -0.42}], "from_the_chosen_site_Å": 3.83, "film's_change": {"furthest_move": "Zn by 2.07 Å", "move_over_0.5_Å": "1 Zn", "bonds_broken": "2 Zn–O"}, "atoms_within_3.5_Å_xyz": "H 0.00 0.00 0.00; Zn -1.43 -0.45 0.60; Zn 1.49 0.37 -0.86; O 0.15 0.72 -2.50; O 2.47 0.51 0.99; O -0.89 -1.13 2.47; O 1.91 -1.47 -1.77; O 1.21 -2.72 0.87; Zn 0.03 -1.17 -2.88; O -1.74 -2.57 0.44; O -1.88 -1.28 -2.23; O -3.07 0.41 0.74; Zn 2.49 -1.33 1.57; Ga -0.46 -2.78 1.73; Zn -1.16 2.17 -2.48", "H's_wavenumbers_cm⁻¹": [1732, 646, 443], "highest_filled_Kohn–Sham_level_with_over_8%_on_H,_where_near_or_over_the_valence_edge_eV": {"r²SCAN": -1.04, "HSE06": -2.15, "DD-PBE0": -3.19, "HISS": -2.95, "HSE06, relaxed": -2.16}, "formation_energy_eV": {"r²SCAN": 0.56, "HSE06": 0.35, "DD-PBE0": -0.1, "HISS": 0.03, "HSE06, relaxed": 0.34}, "of_which_the_images'_correction_in_r²SCAN_eV": 0.11, "to_add_for_a_free_energy_eV": {"for its H, against 0.05 bar of H₂": {"100 °C": 0.28, "250 °C": 0.4}}}, {"charge": "−1", "searched_as": "a hydroxyl beside two trapped electrons", "starting_structures": "83, of which 28 gave electrons to the conduction band, 22 went to another place or bonding and 2 trapped their charge elsewhere in the film", "hydrogen_is": "a hydroxyl", "hydrogen": [{"nearest_O_Å": 0.967, "next_O_Å": 2.77, "between_those_O_Å": 3.66, "nearest_O's_metals": "Zn at 1.95 Å (4 O), Zn at 2.03 Å (4 O)", "Bader_charge_e": 0.58}], "trapped_electrons": {"of_the_highest_filled_level": "Zn with 3 O has 21% (and gains 0.59 e), Zn with 3 O has 17% (and gains 0.41 e)", "closest_of_those_metals": "Zn–Zn at 2.42 Å, against 3.16 in the perfect film"}, "from_the_chosen_site_Å": 2.82, "film's_change": {"furthest_move": "O by 1.28 Å", "move_over_0.5_Å": "1 O and 2 Zn", "bonds_broken": "3 Zn–O"}, "atoms_within_3.5_Å_xyz": "H 0.00 0.00 0.00; O 0.60 0.19 -0.73; Zn -0.30 1.44 -2.06; Zn 2.47 -0.32 -0.51; O -2.50 -0.53 1.08; O -1.00 -1.98 -2.01; O -0.84 2.78 -0.80; Zn 0.82 -1.54 -2.77; O -0.33 -1.92 2.77; Zn -2.31 0.88 2.33", "H's_wavenumbers_cm⁻¹": [3722, 917, 446], "trapped_electrons'_Kohn–Sham_level_eV": {"r²SCAN": -0.09, "HSE06": -0.64, "DD-PBE0": -1.54, "HISS": -1.02, "HSE06, relaxed": -0.73}, "formation_energy_eV": {"r²SCAN": 0.79, "HSE06": 0.58, "DD-PBE0": 0.19, "HISS": 0.44, "HSE06, relaxed": 0.56}, "of_which_the_images'_correction_in_r²SCAN_eV": 0.11, "to_add_for_a_free_energy_eV": {"for its H, against 0.05 bar of H₂": {"100 °C": 0.43}}, "relaxed_at_+1,_in_r²SCAN_at_the_lower_cutoff": {"over_the_form_given_at_+1_eV": 0.09, "film's_furthest_atom_from_its_first_place_Å": 0.87}}], "level_(+1/−1)_from_the_conduction_edge_eV": {"r²SCAN": 0.64, "HSE06": 0.41, "DD-PBE0": -0.04, "HISS": 0.07, "HSE06, relaxed": 0.39}, "that_level_with_each_form_at_−1_eV": {"searched as H⁻ on metal": {"r²SCAN": 0.64, "HSE06": 0.41, "DD-PBE0": -0.04, "HISS": 0.07, "HSE06, relaxed": 0.39}, "searched as a hydroxyl beside two trapped electrons": {"r²SCAN": 0.76, "HSE06": 0.52, "DD-PBE0": 0.1, "HISS": 0.27, "HSE06, relaxed": 0.51}}, "stable_charge_at_the_conduction_edge,_before_any_hop": {"r²SCAN": "+1", "HSE06": "+1", "DD-PBE0": "−1", "HISS": "+1", "HSE06, relaxed": "+1"}, "those_methods_agree_on_it": false, "notes": ["At charge +1, the film doesn't go back once the defect is undone, but in r²SCAN stays 0.16 eV over where it began.", "In the first form at −1, it settled outside the places or the bonding that were searched, and the values are for where it went.", "In the second form at −1, in r²SCAN, the highest filled level lies over the conduction edge or within 0.3 eV of it, so in a larger cell the band may take its electrons."], "note_on_the_runs": "A run of rough relaxations has up to four, with the time of all and the steps of the longest.", "run_times": ["rough r²SCAN relaxations of a search, in our DFT code, 54 runs (150 to 151 atoms): 62 to 1,351 s each on 4 vCPUs (AMD EPYC, Intel Xeon).", "relaxations with a learned potential, and not DFT, 2 runs (151 atoms): 5 to 6 s each on one shared H100.", "r²SCAN relaxation and single point, in our DFT code, 5 runs (150 to 151 atoms): 119 to 212 s each on 8 vCPUs (AMD EPYC, Intel Xeon).", "single points in HSE06, DD-PBE0, HISS, with the search for lower states, in our DFT code (151 atoms): 1,632 s on 16 vCPUs (Intel Xeon).", "HSE06 relaxation and single point, in our DFT code (151 atoms): 284 s on 16 vCPUs (AMD EPYC).", "r²SCAN force constants by finite differences, in our DFT code, 3 runs (151 atoms): 181 to 1,177 s each on 8 vCPUs (AMD EPYC, Intel Xeon).", "single points in HSE06, DD-PBE0, HISS, with the search for lower states, in our DFT code, 3 runs (150 to 151 atoms): 36 to 57 s each on one H100.", "HSE06 relaxation and single point, in our DFT code, 3 runs (150 to 151 atoms): 21 to 36 s each on one H100.", "the molecule H₂ in each method, in our DFT code (2 atoms): 46 s on one H200.", "single points in r²SCAN, HSE06, DD-PBE0, HISS, with the search for lower states, in our DFT code (150 atoms): 154 s on one H100.", "single points in HSE06, with the search for lower states, in our DFT code (150 atoms): 33 s on one H100."]}